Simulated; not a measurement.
{"formula": "CaAg2SbS4", "space_group": "I-4m2", "property": "Bader charges", "method": {"name": "r²SCAN, with Bader's analysis of the density", "program": "our DFT code", "known_error": "In our tests on over 100 crystals, our DFT code's and VASP's mean charges of an element differed by 0.01 e in the median, and by about 0.3 e at most, in perchlorates, where our DFT code's match a calculation with all the electrons."}, "notes": ["Sites are numbered by element in the order of the structure's list, and are given only where an element's atoms differ by 0.05 e or more.", "A Bader charge is not an oxidation state: in a salt it's usually smaller, and in an alloy it also counts how the atoms share the space.", "Our own script averages the atoms' charges, and gives any maximum of the density on a bond between two like atoms of a non-metal or metalloid to those atoms.", "Electrons between the atoms, as in an electride, count as an atom's unless the density has a maximum there.", "The values leave out spin–orbit coupling."], "structure": {"cell": {"a": 5.409, "c": 11.47}, "sites": [["Ag", "2a", 0, 0, 0], ["Ag", "2c", 0, 0.5, 0.25], ["Ca", "2b", 0, 0, 0.5], ["Sb", "2d", 0, 0.5, 0.75], ["S", "4e", 0, 0, 0.251], ["S", "4f", 0, 0.5, 0.514]], "relaxed_in": "r²SCAN", "starting_structure": "a calculated one from the Alexandria database"}, "values": {"mean_charges_e": {"Ag": 0.51, "Ca": 1.51, "Sb": 1.33, "S": -0.96}, "charges_of_unlike_sites_e": {"S1": -0.91, "S2": -1.01}, "mean_basin_volumes_Å3": {"Ag": 18.8, "Ca": 12.5, "Sb": 19.0, "S": 24.7}}, "ground_state": {"method": "r²SCAN", "program": "our DFT code", "energy_above_hull_meV_per_atom": 70, "magnetic_order": "none"}, "run_times": {"this_property": ["Our DFT code, r²SCAN single point with Bader charges (8 atoms, 600 k-points): 24 s on 4 vCPUs (AMD EPYC)."]}}